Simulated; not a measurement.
{"formula": "Gd2CoAl4Ge2", "space_group": "I4/mmm", "property": "Bader charges", "method": {"name": "r²SCAN, with Bader's analysis of the density", "program": "our DFT code", "known_error": "In our tests on over 100 crystals, our DFT code's and VASP's mean charges of an element differed by 0.01 e in the median, and by about 0.3 e at most, in perchlorates, where our DFT code's match a calculation with all the electrons."}, "notes": ["A Bader charge is not an oxidation state: in a salt it's usually smaller, and in an alloy it also counts how the atoms share the space.", "Our own script averages the atoms' charges, and gives any maximum of the density on a bond between two like atoms of a non-metal or metalloid to those atoms.", "Electrons between the atoms, as in an electride, count as an atom's unless the density has a maximum there.", "The remaining notes are on the crystal's structure and ground state.", "r²SCAN can choose the wrong magnetic order in a metal."], "values": {"mean_charges_e": {"Gd": 1.36, "Co": -4.36, "Al": 1.43, "Ge": -2.04}, "mean_basin_volumes_Å3": {"Gd": 18.7, "Co": 31.9, "Al": 9.4, "Ge": 29.9}}, "structure": {"cell": {"a": 4.133, "c": 19.53}, "sites": [["Gd", "4e", 0, 0, 0.1837], ["Co", "2a", 0, 0, 0], ["Al", "8g", 0, 0.5, 0.065], ["Ge", "4e", 0, 0, 0.3387]], "relaxed_in": "r²SCAN", "starting_structure": "a calculated one from the Materials Project"}, "ground_state": {"method": "r²SCAN", "program": "our DFT code", "energy_above_hull_meV_per_atom": 0, "magnetic_order": "antiferromagnetic"}, "run_times": {"this_property": ["Our DFT code, r²SCAN single point with Bader charges (18 atoms, 288 k-points, spin-polarised): 52 s on 16 vCPUs (AMD EPYC)."]}}